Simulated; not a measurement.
{"formula": "Ba3GeP4", "space_group": "Pnma", "property": "Bader charges", "method": {"name": "r²SCAN+rVV10, with Bader's analysis of the density", "program": "our DFT code", "known_error": "In our tests on over 100 crystals, our DFT code's and VASP's mean charges of an element differed by 0.01 e in the median, and by about 0.3 e at most, in perchlorates, where our DFT code's match a calculation with all the electrons."}, "notes": ["Sites are numbered by element in the order of the structure's list, and are given only where an element's atoms differ by 0.05 e or more.", "A Bader charge is not an oxidation state: in a salt it's usually smaller, and in an alloy it also counts how the atoms share the space.", "Our own script averages the atoms' charges, and gives any maximum of the density on a bond between two like atoms of a non-metal or metalloid to those atoms."], "caution": "The crystal's structure or ground state is in some doubt; see the notes after the results.", "values": {"mean_charges_e": {"Ba": 1.32, "Ge": 0.55, "P": -1.13}, "charges_of_unlike_sites_e": {"P1": -1.37, "P2": -1.28, "P3": -0.93}, "mean_basin_volumes_Å3": {"Ba": 27.7, "Ge": 17.4, "P": 30.6}}, "structure": {"cell": {"a": 8.4, "b": 10.746, "c": 9.874}, "sites": [["Ba", "4c", 0.1654, 0.25, 0.0894], ["Ba", "8d", 0.0387, 0.5465, 0.3133], ["Ge", "4c", 0.2733, 0.25, 0.5518], ["P", "4c", 0.0498, 0.25, 0.4169], ["P", "4c", 0.208, 0.25, 0.7749], ["P", "8d", 0.1193, 0.5428, 0.9734]], "relaxed_in": "r²SCAN+rVV10", "starting_structure": "a calculated one from the Alexandria database"}, "ground_state": {"method": "r²SCAN+rVV10", "program": "our DFT code", "energy_above_hull_meV_per_atom": 37, "magnetic_order": "none"}, "notes_on_the_results": {"notes": ["The remaining notes are on the crystal's structure and ground state.", "At its size, the gap in r²SCAN+rVV10 is typically 20 to 40% too narrow, by our tests, and can be under half the real one."]}, "run_times": {"this_property": ["Our DFT code, r²SCAN+rVV10 single point with Bader charges (32 atoms, 54 k-points): 29 s on 16 vCPUs (AMD EPYC)."]}}